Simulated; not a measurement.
{"title": "Sc dissolved in MoP", "series": ["Guests in MoP, on the Mo site", "Sc in conducting borides, oxides and phosphides, on a metal's site"], "method": "Plane-wave PAW DFT in our DFT code, in a neutral periodic cell of the ideal crystal, of fixed size, at 0 K, with no zero-point energy or spin–orbit coupling. The learned potential PET-OMat-S 1.0 proposed starting structures, and gives none of the values. r²SCAN relaxed them with quicker settings: a 2×2×2 k-mesh, a smearing of 0.2 eV, coarser grids, larger cores for a host's late metals, and plane waves that fade out around 390 eV. r²SCAN's energies are single points at those structures, on a 5×5×5 mesh (interpolated from a coarser one) with that cutoff at 450 eV and a search for lower electronic and magnetic states, and are extrapolated from a smearing of 0.1 eV to none. PBEsol, RPBE and optB86b-vdW gave single points on the coarse mesh, with spin only where r²SCAN has moments and with those structures stretched to each one's own lattice, and take r²SCAN's correction for the mesh.", "definitions": "A solution energy is that of putting one guest atom in the crystal, and is positive where that costs energy. The guest comes from hexagonal close-packed Sc. A removed host atom goes to a reservoir at either of two limits. Each is where the host meets that pure element (body-centred cubic Mo; black P) or, if that comes first, where the other element's vacancies cost nothing. Each method has its own limits, which are named as in r²SCAN. These are outer bounds, which ignore antisites, the host's other compounds and any that the guest would form. A relaxation volume is by how much the defect would swell the crystal at a fixed shape (which the bulk modulus also assumes), from the cell's pressure. The strain energy is roughly what that swelling would take off the solution energy, and hasn't been taken off. A route's highest saddle includes the making of any vacancy, and so is its activation energy in equilibrium, along its easiest direction. Routes and sites that aren't listed aren't compared, and may be lower.", "known_errors": "These solution energies haven't been checked against measurements. In compounds, activation energies were on average 51% off the measured ones, and 9 of 10 were too high. That misses our mark for the values. In tests, a final mesh 1.6 times as dense moved 9 solution energies by 0.03 eV on average (0.9% of their size, and 0.06 eV at most). Cells of twice the size moved 15 solution energies by 0.05 eV on average (1.4% of their size, and 0.19 eV at most). VASP in our DFT code's place moved 9 solution energies by 0.01 eV on average (0.3% of their size, and 0.03 eV at most).", "doubts": ["Some of these results are doubtful; see the notes after them."], "host": {"name": "MoP", "structure": "WC type", "space_group": "P-6m2 (187)", "r²SCAN lattice constants, Å": [3.236, 3.236, 3.181], "r²SCAN bulk modulus, GPa": 233, "supercell": "128 sites, at least 12.73 Å from their images", "formation energy, eV per atom": {"r²SCAN": -0.71, "PBEsol": -0.76, "RPBE": -0.63, "optB86b-vdW": -0.69}, "r²SCAN mean Bader charges, e": {"Mo": 0.81, "P": -0.81}, "r²SCAN chemical potentials, in eV from the pure elements'": {"Mo-rich": {"Mo": 0.0, "P": -1.41}, "P-rich": {"Mo": -1.41, "P": 0.0}}}, "sites": {"on the Mo site": {"solution energy, eV": {"against pure Mo": {"r²SCAN": -0.67, "PBEsol": -0.53, "RPBE": -0.52, "optB86b-vdW": -0.7}, "Mo-rich": {"r²SCAN": -0.67, "PBEsol": -0.53, "RPBE": -0.52, "optB86b-vdW": -0.7}, "P-rich": {"r²SCAN": -2.08, "PBEsol": -2.06, "RPBE": -1.77, "optB86b-vdW": -2.07}}, "agreement": "r²SCAN, PBEsol, RPBE and optB86b-vdW put its value against pure Mo from -0.70 to -0.52 eV, a spread of 27% of r²SCAN's value.", "in r²SCAN": {"guest's nearest atoms' distances, Å": {"P": [2.53, 2.53, 2.53, 2.53, 2.53, 2.53], "Mo": [3.18, 3.18, 3.25, 3.25, 3.25, 3.25, 3.25, 3.26]}, "guest's Bader charge, e": 1.51, "guest's Bader volume, Å³": 9.5, "guest's moment, μB": 0.0, "relaxation volume, Å³": 6.3, "those distances in the perfect crystal, Å": {"P": [2.45, 2.45, 2.45, 2.45, 2.45, 2.45], "Mo": [3.18, 3.18]}, "guest's distance from the site, Å": 0.0, "largest move of a host atom, Å": 0.08, "strain energy of the fixed cell, eV": 0.02, "atoms around the guest (x y z from it, Å)": "P 1.67 -0.96 -1.65; P 1.67 -0.96 1.65; P 0.00 1.92 -1.65; P 0.00 1.92 1.65; P -1.67 -0.96 1.65; P -1.67 -0.96 -1.65; Mo 0.00 0.00 -3.18; Mo 0.00 0.00 3.18; Mo -1.63 -2.82 0.00; Mo 1.62 2.82 0.00; Mo -1.63 2.82 0.00; Mo -3.25 0.00 0.00; Mo 1.63 -2.82 0.00; Mo 3.26 0.00 0.00"}}}, "compared": {"Mo-rich": {"each route's highest saddle over the guest on its lowest site, eV": {"by Mo vacancies": {"r²SCAN": 6.18, "PBEsol": 6.46, "RPBE": 5.78, "optB86b-vdW": 6.11}}}, "P-rich": {"each route's highest saddle over the guest on its lowest site, eV": {"by Mo vacancies": {"r²SCAN": 4.77, "PBEsol": 4.93, "RPBE": 4.52, "optB86b-vdW": 4.74}}}}, "notes_on_the_results": {"doubts": ["The route by Mo vacancies has doubts, which its own record lists."]}, "run_times": ["r²SCAN relaxation of the perfect supercell, in our DFT code (128 atoms): 72 s on 16 vCPUs (AMD EPYC).", "r²SCAN single points at the full cutoff, on the fine mesh with a search for lower electronic states, and on the coarse mesh, in our DFT code (128 atoms): 1,116 s on 16 vCPUs (Intel Xeon).", "single points in PBEsol, RPBE, optB86b-vdW, in our DFT code (128 atoms): 131 s on 8 vCPUs (AMD EPYC).", "relaxations of a reference crystal or molecule in each functional, in our DFT code, 8 runs (1 to 8 atoms): 5 to 62 s each on 8 vCPUs (AMD EPYC).", "a search for single sites' forms with the learned potential PET-OMat-S 1.0, which only proposes structures (128 atoms): 40 s on 4 vCPUs (AMD EPYC).", "r²SCAN relaxations of one site, in our DFT code (128 atoms): 115 s on 8 vCPUs (AMD EPYC 9755).", "r²SCAN single points at the full cutoff, on the fine mesh with a search for lower electronic states, and on the coarse mesh, in our DFT code (128 atoms): 45 s on one H100.", "single points in PBEsol, RPBE, optB86b-vdW, in our DFT code (128 atoms): 10 s on one H100."]}